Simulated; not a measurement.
{"about": "The threshold displacement energy is the least kinetic energy that one atom of a crystal has to be given for a defect to be left behind. It decides which ions and electrons damage the crystal in plasma etching, ion implantation and electron microscopy, and it depends strongly on the direction of the kick. This record gathers one atom's thresholds in all the directions that were calculated, each of which has a record of its own. Simulators of implantation and radiation damage take the mean over directions. The damage may be among any of the crystal's elements, and not only the struck one.", "case": "Si, bonded to 4 Ge, in SiGe (zinc blende structure)", "method": "Born–Oppenheimer molecular dynamics in r²SCAN, in VASP (plane waves to 300 eV, the PAW files Si, Ge, one mean-value k-point, no spin, and Gaussian smearing of 0.1 eV), in a cell of 144 atoms at the lattice constants of r²SCAN. One atom of the relaxed crystal is given the kick, and our own velocity Verlet integrator moves the atoms on VASP's forces. Friction on the half of the atoms that lie farthest from the kick stands in for the rest of the crystal. A trajectory ends once every atom is back on a site of its own element, though not necessarily its first one, or once the damage has stopped changing. What is left is then relaxed, and counts as damage if an atom is still out of place and the cell lies over 0.5 eV above the perfect one. The kick is raised in strides of 20%, or more while no atom gets far, and the first stride that leaves damage is halved. Where an atom first went over 1.8 bonds and came back, at under two thirds of the threshold, the kicks 9.5% on either side are tried too. This ordered crystal stands in for the alloy in chips, which is random.", "limits": "The nuclei are classical and start at rest, with no thermal or zero-point motion, which would blur the threshold. The electrons stay in their lowest state without spin, so excited states and doping play no part. The cell as a whole is neutral, though a vacancy and an interstitial in it can take opposite charges. Damage counts as lasting if it's still there at the end, however small the barrier to its healing, so much of it may not survive at room temperature. A stronger kick doesn't always leave more damage, and a narrow window of damage can be missed between the kicks that were tried, or below them.", "tests_of_the_method": "The cell's size, the friction and the rules for ending a trajectory were tested without DFT, on 180 thresholds in eight classical models of Si, diamond, SiC, GaN, CdTe, quartz and MgO, against longer runs in cells of about 4,000 atoms with no friction, and with the damage relaxed in both. Of the thresholds for any damage, 60% were the same and 86% within 20%, but 8% differed by over a factor of 1.5, and those for a vacancy and an interstitial did about as well. In the same models a search in steps of 9.5% found a lower window of damage in a tenth of the cases, a median 30% lower. The PAW files' errors at short range are from two free atoms' energy in r²SCAN, in VASP at 400 eV, less that with all electrons, in PySCF. Of 24 relaxed vacancy–interstitial pairs that were drawn at random (in Al2O3, AlN, GaAs, Ge, MgO, Si3N4, SiC, SiGe, SiO2), and run for 0.5 ps at about 250 K, 24 lasted. ", "lab_check": "In tetrahedral semiconductors this method passed its check against measurements. It sets r²SCAN's least threshold for a vacancy and an interstitial, over 10 to 16 directions, against one study's least threshold for each atom, as measured by irradiation with electrons: Si in Si, 10.4 against 12.9 eV (−19%, Loferski and Rappaport, Phys. Rev. 111, 432 (1958)); Ge in Ge, 9.52 against 14.5 eV (−34%, Loferski and Rappaport, Phys. Rev. 111, 432 (1958)); C in diamond, 31.1 against 35 eV (−11%, Phys. Rev. B 14, 3690 (1976)); C in SiC (3C), 18 against 21 eV (−14%, Limoge, C. R. Physique 9, 370 (2008)); As in GaAs, 10.4 against 10 eV (+4%, Barry et al., IEEE Trans. Nucl. Sci. 37, 1726 (1990)); P in InP, 10.4 against 8 eV (+30%, Massarani and Bourgoin, Phys. Rev. B 34, 2470 (1986)); Ga in GaN, 23.7 against 19 eV (+25%, IEEE Trans. Nucl. Sci. (2002)). The median error is 19%, against a pass mark of 25%. Of the 13 pairs whose measured values differ by a factor of 1.5 or more, 11 are in the right order, against a mark of 80%, and the error in their log ratios is 32% of those ratios' size, against a mark of 50%. Our rule for an empty site was changed after InP's first results had been seen. That is 7 of the 14 atoms that were planned, and the rest were left out for their cost and their little use in chips. Indium in InP wasn't among them, as its two measurements disagree (3 to 4 eV, and 6.7), but our 10.4 eV is at least 55% over both, and with 6.7 the pairs' order would just miss its mark. Our damage may be among any element and has to last only a picosecond or less, whereas a measurement is put down to one element, and sees only defects that last far longer.", "crystal_in_r²SCAN": {"name": "SiGe (zinc blende structure)", "axes_in_which_directions_are_indexed_Å": {"a": [5.553, 0.0, 0.0], "b": [0.0, 5.553, 0.0], "c": [0.0, 0.0, 5.553]}, "volume_per_atom_Å³": 21.41, "masses_Da": {"Si": 28.08, "Ge": 72.63}, "shortest_distance_between_the_supercell's_images_Å": 16.2, "the_struck_atom's_bonds_Å": {"Ge": [2.4, 2.4, 2.4, 2.4]}, "the_struck_atom's_Bader_charge": 0.37, "mean_Bader_charges": {"Si": 0.37, "Ge": -0.37}}, "threshold_in_r²SCAN_for_any_lasting_damage": {"least_found": {"eV": 9.52, "direction": "about 3° off [−1 −1 −1], 68° from pointing at a bonded neighbour"}, "mean_over_random_directions": {"eV": 17.2, "standard_error_eV": 3.0, "standard_error_as_percent": 17, "directions": 6}}, "threshold_in_r²SCAN_for_a_vacancy_and_an_interstitial": {"least_found": {"eV": 9.52, "direction": "about 3° off [−1 −1 −1], 68° from pointing at a bonded neighbour"}, "mean_over_random_directions": {"eV": 24.9, "standard_error_eV": 8.0, "standard_error_as_percent": 32, "directions": 6, "note": "In 1 of its 6 directions, the kick empties a site of another element, and none of Si."}}, "by_direction_in_r²SCAN": [{"direction": "about 3° off [1 0 0], 53° from pointing at a bonded neighbour", "unit_vector": [0.999, 0.008, -0.052], "for_any_lasting_damage_eV": 18.0, "for_a_vacancy_and_an_interstitial_eV": 18.0}, {"direction": "about 3° off [1 1 1], 3° from pointing at a bonded neighbour", "unit_vector": [0.612, 0.579, 0.538], "for_any_lasting_damage_eV": 15.0, "for_a_vacancy_and_an_interstitial_eV": 15.0}, {"direction": "about 3° off [−1 −1 −1], 68° from pointing at a bonded neighbour", "unit_vector": [-0.579, -0.539, -0.612], "for_any_lasting_damage_eV": 9.52, "for_a_vacancy_and_an_interstitial_eV": 9.52}, {"direction": "about 3° off [1 1 0], 38° from pointing at a bonded neighbour", "unit_vector": [0.698, 0.714, -0.051], "for_any_lasting_damage_eV": 19.7, "for_a_vacancy_and_an_interstitial_eV": 19.7}, {"direction": "random direction 1, along [−1 1 0.2], 43° from pointing at a bonded neighbour", "unit_vector": [-0.699, 0.702, 0.137], "for_any_lasting_damage_eV": 11.4, "for_a_vacancy_and_an_interstitial_eV": 11.4}, {"direction": "random direction 2, along [−1 0.15 0.55], 46° from pointing at a bonded neighbour", "unit_vector": [-0.869, 0.134, 0.476], "for_any_lasting_damage_eV": 28.4, "for_a_vacancy_and_an_interstitial_eV": 59.0, "note": "The site that is emptied is one of Ge.", "doubts": ["Some of these results are doubtful; see the notes after them."], "notes_on_the_results": {"doubts": ["At 61.6 eV the interstitial went so far that it ends nearer a periodic image of its vacancy than the vacancy itself.", "The damage at 29.7 eV lies in a narrow window, since the next stronger kick that was tried, 35.7 eV, left none."]}}, {"direction": "random direction 3, along [−1 −0.72 0.65], 11° from pointing at a bonded neighbour", "unit_vector": [-0.719, -0.515, 0.467], "for_any_lasting_damage_eV": 19.7, "for_a_vacancy_and_an_interstitial_eV": 19.7}, {"direction": "random direction 4, along [0.34 0.92 −1], 49° from pointing at a bonded neighbour", "unit_vector": [0.245, 0.656, -0.714], "for_any_lasting_damage_eV": 10.4, "for_a_vacancy_and_an_interstitial_eV": 10.4}, {"direction": "random direction 5, along [0.27 −0.77 1], 48° from pointing at a bonded neighbour", "unit_vector": [0.209, -0.595, 0.777], "for_any_lasting_damage_eV": 11.4, "for_a_vacancy_and_an_interstitial_eV": 11.4}, {"direction": "random direction 6, along [1 1 0.17], 28° from pointing at a bonded neighbour", "unit_vector": [0.7, 0.704, 0.12], "for_any_lasting_damage_eV": 21.6, "for_a_vacancy_and_an_interstitial_eV": 37.4, "doubts": ["Some of these results are doubtful; see the notes after them."], "notes_on_the_results": {"doubts": ["At 39.1 eV the interstitial went so far that it ends nearer a periodic image of its vacancy than the vacancy itself.", "At 24.8 eV a site of Ge is filled only by an atom of Si that is 0.50 bonds from it, and could also be called empty, so the threshold for a vacancy may rest on our rule for an empty site."]}}], "structures": {"about": "Lengths are in Å, positions are Cartesian, and atoms are counted from 0.", "primitive_cell": {"symbols": ["Si", "Ge"], "cell": [[0.0, 2.7765, 2.7765], [2.7765, 0.0, 2.7765], [2.7765, 2.7765, 0.0]], "positions": [[5.5531, 2.7765, 2.7765], [1.3883, 1.3883, 1.3883]]}, "struck_atom_of_the_primitive_cell": 0, "supercell_in_primitive_vectors": [[-5, 2, 2], [-2, 5, -1], [2, 1, -5]], "struck_atom_of_the_supercell": {"number": 0, "starts_at": [19.436, -8.33, 0.0]}}, "run_times": ["a leg of a r²SCAN trajectory in VASP, 155 runs (144 atoms): 181 to 4,673 s each on 32 vCPUs (AMD EPYC, Intel Xeon).", "r²SCAN relaxation after a trajectory, in VASP, 28 runs (144 atoms): 203 to 3,948 s each on 32 vCPUs (AMD EPYC, Intel Xeon)."]}